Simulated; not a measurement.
{"material": "InP/ZnS₀.₂₅Te₀.₇₅ on InP(110)", "family": "junctions between semiconductors of different families", "design": {"substrate": "InP", "face": "110", "first": "InP", "second": "ZnS0.25Te0.75"}, "junction": "InP/ZnS₀.₂₅Te₀.₇₅ on InP(110)", "substrate": "InP", "face": "110", "method": "VASP. Each layer is strained to the substrate's lattice and relaxed in r²SCAN+rVV10. Its band edges are HSE06's, plus the shift that spin–orbit coupling gives the valence edge in r²SCAN. A superlattice of the two, relaxed in r²SCAN, lines them up. An alloy's conduction edge is the centre of its lowest unfolded valley. Its valence edge comes from the centre of its cell's three top levels, split again by the standard three-band formula, with its parents' calculated splitting under this strain and the cell's own strength of spin–orbit coupling.", "check_against_measurements": {"summary": "Against 14 measured junctions between families, the barrier for holes missed by 0.38 eV on average and by up to 0.75. Ten have germanium or its tin alloy as one side, six of them from one laboratory, and all ten steps came out too large in size. Only two join a III–V to a II–VI, and both came out about 0.2 eV too small. The other two, with silicon and copper chloride, came out 0.6 eV too small, and silicon-rich layers were left out of these rules after that was seen. Ten were measured on (001), where the offset depends on the interface's make-up, and all were calculated on (110). Barriers for electrons missed by 0.34 on average, their changes were no better than predicting none, and the gaps weren't scored.", "properties": {"barrier for holes": {"bar": "missed, with values 0.38 eV off on average against a bar of 0.34, though its error in a change is 0.17 where predicting no change has 0.49", "least_change_taken_as_resolved": "0.65 eV"}}, "failed": {"barrier for electrons": "an error in a change of 0.34 eV, against a bar of 0.17 and 0.33 for predicting no change"}}, "limits": "The atoms are at rest and the interfaces abrupt. Each layer is taken as coherent and uniform, whether or not it could be grown so. This method's gaps are mostly too small, by up to about 0.3 eV in cubic III–V compounds, 0.5 in cubic II–VI ones and 0.9 in ZnO, so it can close a narrow gap that is really open. Real interfaces between families mix and dope each other, which is left out. Against the centre of the top levels in cells of 256 atoms, in r²SCAN without spin–orbit coupling, an alloy's valence edge was mostly within 0.04 eV, but up to 0.12 too low in alloys of very unlike anions, whose highest, partly localised level lay up to 0.18 above it. The small cell also mixes the valleys, so the conduction edge can lie 0.3 eV above the cell's lowest level, and is then uncertain by about 0.1.", "definition": "A barrier is the step in energy that a carrier meets in passing from the first layer into the second, as the mean of the superlattice's two interfaces. For electrons it is the second layer's conduction edge less the first's, and for holes the first layer's valence edge less the second's.", "barriers_eV": {"HSE06": {"electrons": 0.642, "holes": -0.021}, "HSE06 with spin–orbit coupling": {"electrons": 0.642, "holes": -0.222}}, "alignment_as_calculated": "of type II, with electrons in the first layer and holes in the second, whose edges lie 1.16 eV apart, though its smaller barrier is near enough to zero for the method's error to change the type", "first_layer": {"material": "InP", "cell": "four atoms", "unstrained_a_by_Vegards_law_A": 5.885, "mean_strain_in_plane_percent": 0.0, "strain_along_growth_axis_percent": -0.0, "mean_tensile_stress_in_plane_GPa": -0.0, "mean_bond_lengths_A": {"In–P": 2.548}, "band_gap_eV": {"HSE06": 1.411, "HSE06 with spin–orbit coupling": 1.384}, "HSE06_valleys_above_conduction_edge_eV": {"Γ": [0.0], "L": [0.81, 0.81, 0.81, 0.81], "X": [0.97, 0.97, 0.97], "Δ": [1.04, 1.04, 1.04]}, "r2SCAN_splitting_of_top_two_valence_bands_eV": 0.0, "structure_before_relaxing": {"cell_A": [[4.161, 0.0, 0.0], [0.0, 5.885, 0.0], [0.0, 0.0, 4.161]], "symbols": ["In", "P", "In", "P"], "positions_A": [[0.0, 0.0, 1.04], [0.0, 1.471, 3.121], [2.081, 2.942, 3.121], [2.081, 4.414, 1.04]]}, "structure_after_relaxing": {"cell_A": [[4.161, 0.0, 0.0], [0.0, 5.885, 0.0], [0.0, 0.0, 4.161]], "symbols": ["In", "P", "In", "P"], "positions_A": [[0.0, 0.0, 1.04], [0.0, 1.471, 3.121], [2.081, 2.942, 3.121], [2.081, 4.414, 1.04]]}}, "second_layer": {"material": "ZnS0.25Te0.75", "cell": "one special quasirandom structure of 32 atoms", "unstrained_a_by_Vegards_law_A": 5.908, "mean_strain_in_plane_percent": -0.39, "strain_along_growth_axis_percent": 0.33, "mean_tensile_stress_in_plane_GPa": -0.4, "mean_bond_lengths_A": {"Zn–S": 2.386, "Zn–Te": 2.617}, "band_gap_eV": {"HSE06": 2.032, "HSE06 with spin–orbit coupling": 1.804}, "HSE06_valleys_above_conduction_edge_eV": {"Γ": [0.0], "L": [0.83, 0.82, 0.78, 0.81], "X": [1.04, 1.05, 0.94], "Δ": [1.07, 1.06, 0.97]}, "splitting_of_top_two_valence_bands_from_its_parents_under_this_strain_eV": 0.027, "small_cells_own_highest_level_above_the_valence_edge_eV": 0.041, "structure_before_relaxing": {"cell_A": [[8.323, 0.0, 0.0], [0.0, 11.77, 0.0], [0.0, 0.0, 8.375]], "symbols": ["Zn", "S", "Zn", "S", "Zn", "Te", "Zn", "Te", "Zn", "Te", "Zn", "S", "Zn", "Te", "Zn", "S", "Zn", "Te", "Zn", "Te", "Zn", "Te", "Zn", "Te", "Zn", "Te", "Zn", "Te", "Zn", "Te", "Zn", "Te"], "positions_A": [[0.0, 0.0, 1.047], [0.0, 1.471, 3.141], [2.081, 2.942, 3.141], [2.081, 4.414, 1.047], [0.0, 0.0, 5.234], [0.0, 1.471, 7.328], [2.081, 2.942, 7.328], [2.081, 4.414, 5.234], [0.0, 5.885, 1.047], [0.0, 7.356, 3.141], [2.081, 8.828, 3.141], [2.081, 10.299, 1.047], [0.0, 5.885, 5.234], [0.0, 7.356, 7.328], [2.081, 8.828, 7.328], [2.081, 10.299, 5.234], [4.161, 0.0, 1.047], [4.161, 1.471, 3.141], [6.242, 2.942, 3.141], [6.242, 4.414, 1.047], [4.161, 0.0, 5.234], [4.161, 1.471, 7.328], [6.242, 2.942, 7.328], [6.242, 4.414, 5.234], [4.161, 5.885, 1.047], [4.161, 7.356, 3.141], [6.242, 8.828, 3.141], [6.242, 10.299, 1.047], [4.161, 5.885, 5.234], [4.161, 7.356, 7.328], [6.242, 8.828, 7.328], [6.242, 10.299, 5.234]]}, "structure_after_relaxing": {"cell_A": [[8.323, 0.0, 0.0], [0.0, 11.77, 0.0], [0.0, 0.0, 8.383]], "symbols": ["Zn", "S", "Zn", "S", "Zn", "Te", "Zn", "Te", "Zn", "Te", "Zn", "S", "Zn", "Te", "Zn", "S", "Zn", "Te", "Zn", "Te", "Zn", "Te", "Zn", "Te", "Zn", "Te", "Zn", "Te", "Zn", "Te", "Zn", "Te"], "positions_A": [[0.159, 0.004, 1.202], [0.098, 1.418, 3.113], [1.943, 2.923, 2.993], [2.057, 4.367, 1.089], [0.183, 0.046, 5.082], [0.081, 1.409, 7.356], [2.067, 3.076, 7.506], [2.057, 4.349, 5.216], [0.174, 5.782, 1.057], [0.078, 7.399, 3.115], [2.07, 9.1, 3.138], [2.039, 10.333, 1.072], [0.026, 5.936, 5.248], [0.084, 7.401, 7.377], [2.059, 9.124, 7.326], [2.04, 10.34, 5.205], [3.981, -0.131, 1.06], [4.106, 1.438, 3.122], [6.427, 2.726, 3.127], [6.263, 4.369, 1.074], [3.967, -0.093, 5.229], [4.081, 1.424, 7.358], [6.253, 2.859, 7.333], [6.27, 4.36, 5.201], [3.984, 5.762, 1.065], [4.07, 7.399, 3.112], [6.234, 8.797, 3.127], [6.263, 10.359, 1.075], [4.137, 5.891, 5.222], [4.088, 7.405, 7.362], [6.265, 8.847, 7.353], [6.267, 10.359, 5.215]]}}, "superlattice_before_relaxing": {"cell_A": [[8.323, 0.0, 0.0], [0.0, 11.77, 0.0], [0.0, 0.0, 33.411]], "symbols": ["In", "P", "In", "P", "In", "P", "In", "P", "In", "P", "In", "P", "In", "P", "In", "P", "In", "P", "In", "P", "In", "P", "In", "P", "In", "P", "In", "P", "In", "P", "In", "P", "In", "P", "In", "P", "In", "P", "In", "P", "In", "P", "In", "P", "In", "P", "In", "P", "In", "P", "In", "P", "In", "P", "In", "P", "In", "P", "In", "P", "In", "P", "In", "P", "Zn", "S", "Zn", "S", "Zn", "Te", "Zn", "Te", "Zn", "Te", "Zn", "S", "Zn", "Te", "Zn", "S", "Zn", "Te", "Zn", "Te", "Zn", "Te", "Zn", "Te", "Zn", "Te", "Zn", "Te", "Zn", "Te", "Zn", "Te", "Zn", "S", "Zn", "S", "Zn", "Te", "Zn", "Te", "Zn", "Te", "Zn", "S", "Zn", "Te", "Zn", "S", "Zn", "Te", "Zn", "Te", "Zn", "Te", "Zn", "Te", "Zn", "Te", "Zn", "Te", "Zn", "Te", "Zn", "Te"], "positions_A": [[0.0, 0.0, 1.04], [0.0, 1.471, 3.121], [2.081, 2.942, 3.121], [2.081, 4.414, 1.04], [0.0, 0.0, 5.202], [0.0, 1.471, 7.282], [2.081, 2.942, 7.282], [2.081, 4.414, 5.202], [0.0, 0.0, 9.363], [0.0, 1.471, 11.444], [2.081, 2.942, 11.444], [2.081, 4.414, 9.363], [0.0, 0.0, 13.524], [0.0, 1.471, 15.605], [2.081, 2.942, 15.605], [2.081, 4.414, 13.524], [0.0, 5.885, 1.04], [0.0, 7.356, 3.121], [2.081, 8.828, 3.121], [2.081, 10.299, 1.04], [0.0, 5.885, 5.202], [0.0, 7.356, 7.282], [2.081, 8.828, 7.282], [2.081, 10.299, 5.202], [0.0, 5.885, 9.363], [0.0, 7.356, 11.444], [2.081, 8.828, 11.444], [2.081, 10.299, 9.363], [0.0, 5.885, 13.524], [0.0, 7.356, 15.605], [2.081, 8.828, 15.605], [2.081, 10.299, 13.524], [4.161, 0.0, 1.04], [4.161, 1.471, 3.121], [6.242, 2.942, 3.121], [6.242, 4.414, 1.04], [4.161, 0.0, 5.202], [4.161, 1.471, 7.282], [6.242, 2.942, 7.282], [6.242, 4.414, 5.202], [4.161, 0.0, 9.363], [4.161, 1.471, 11.444], [6.242, 2.942, 11.444], [6.242, 4.414, 9.363], [4.161, 0.0, 13.524], [4.161, 1.471, 15.605], [6.242, 2.942, 15.605], [6.242, 4.414, 13.524], [4.161, 5.885, 1.04], [4.161, 7.356, 3.121], [6.242, 8.828, 3.121], [6.242, 10.299, 1.04], [4.161, 5.885, 5.202], [4.161, 7.356, 7.282], [6.242, 8.828, 7.282], [6.242, 10.299, 5.202], [4.161, 5.885, 9.363], [4.161, 7.356, 11.444], [6.242, 8.828, 11.444], [6.242, 10.299, 9.363], [4.161, 5.885, 13.524], [4.161, 7.356, 15.605], [6.242, 8.828, 15.605], [6.242, 10.299, 13.524], [0.159, 0.004, 17.847], [0.098, 1.418, 19.758], [1.943, 2.923, 19.638], [2.057, 4.367, 17.734], [0.183, 0.046, 21.727], [0.081, 1.409, 24.002], [2.067, 3.076, 24.151], [2.057, 4.349, 21.861], [0.174, 5.782, 17.703], [0.078, 7.399, 19.76], [2.07, 9.1, 19.784], [2.039, 10.333, 17.717], [0.026, 5.936, 21.893], [0.084, 7.401, 24.022], [2.059, 9.124, 23.971], [2.04, 10.34, 21.85], [3.981, 11.639, 17.706], [4.106, 1.438, 19.767], [6.427, 2.726, 19.772], [6.263, 4.369, 17.719], [3.967, 11.677, 21.874], [4.081, 1.424, 24.003], [6.253, 2.859, 23.978], [6.27, 4.36, 21.846], [3.984, 5.762, 17.711], [4.07, 7.399, 19.758], [6.234, 8.797, 19.773], [6.263, 10.359, 17.72], [4.137, 5.891, 21.867], [4.088, 7.405, 24.007], [6.265, 8.847, 23.999], [6.267, 10.359, 21.86], [0.159, 0.004, 26.23], [0.098, 1.418, 28.141], [1.943, 2.923, 28.021], [2.057, 4.367, 26.117], [0.183, 0.046, 30.111], [0.081, 1.409, 32.385], [2.067, 3.076, 32.534], [2.057, 4.349, 30.245], [0.174, 5.782, 26.086], [0.078, 7.399, 28.143], [2.07, 9.1, 28.167], [2.039, 10.333, 26.1], [0.026, 5.936, 30.276], [0.084, 7.401, 32.406], [2.059, 9.124, 32.354], [2.04, 10.34, 30.233], [3.981, 11.639, 26.089], [4.106, 1.438, 28.15], [6.427, 2.726, 28.155], [6.263, 4.369, 26.102], [3.967, 11.677, 30.257], [4.081, 1.424, 32.386], [6.253, 2.859, 32.361], [6.27, 4.36, 30.229], [3.984, 5.762, 26.094], [4.07, 7.399, 28.141], [6.234, 8.797, 28.156], [6.263, 10.359, 26.103], [4.137, 5.891, 30.251], [4.088, 7.405, 32.39], [6.265, 8.847, 32.382], [6.267, 10.359, 30.243]]}, "superlattice_after_relaxing": {"cell_A": [[8.323, 0.0, 0.0], [0.0, 11.77, 0.0], [0.0, 0.0, 33.411]], "symbols": ["In", "P", "In", "P", "In", "P", "In", "P", "In", "P", "In", "P", "In", "P", "In", "P", "In", "P", "In", "P", "In", "P", "In", "P", "In", "P", "In", "P", "In", "P", "In", "P", "In", "P", "In", "P", "In", "P", "In", "P", "In", "P", "In", "P", "In", "P", "In", "P", "In", "P", "In", "P", "In", "P", "In", "P", "In", "P", "In", "P", "In", "P", "In", "P", "Zn", "S", "Zn", "S", "Zn", "Te", "Zn", "Te", "Zn", "Te", "Zn", "S", "Zn", "Te", "Zn", "S", "Zn", "Te", "Zn", "Te", "Zn", "Te", "Zn", "Te", "Zn", "Te", "Zn", "Te", "Zn", "Te", "Zn", "Te", "Zn", "S", "Zn", "S", "Zn", "Te", "Zn", "Te", "Zn", "Te", "Zn", "S", "Zn", "Te", "Zn", "S", "Zn", "Te", "Zn", "Te", "Zn", "Te", "Zn", "Te", "Zn", "Te", "Zn", "Te", "Zn", "Te", "Zn", "Te"], "positions_A": [[0.008, -0.121, 1.185], [0.004, 1.449, 3.176], [2.087, 2.915, 3.136], [2.085, 4.36, 1.042], [0.012, -0.038, 5.253], [0.013, 1.43, 7.336], [2.089, 2.906, 7.317], [2.088, 4.373, 5.235], [0.012, -0.035, 9.426], [0.001, 1.419, 11.524], [2.089, 2.883, 11.48], [2.09, 4.369, 9.406], [0.011, -0.047, 13.628], [0.051, 1.403, 15.731], [2.081, 2.9, 15.566], [2.091, 4.398, 13.534], [0.005, 5.785, 1.185], [0.005, 7.324, 3.192], [2.086, 8.785, 3.072], [2.088, 10.231, 0.959], [0.012, 5.847, 5.265], [0.013, 7.324, 7.333], [2.09, 8.801, 7.297], [2.088, 10.25, 5.189], [0.012, 5.845, 9.406], [0.001, 7.32, 11.48], [2.088, 8.779, 11.487], [2.09, 10.257, 9.402], [0.011, 5.856, 13.564], [0.054, 7.266, 15.679], [2.083, 8.786, 15.65], [2.092, 10.258, 13.579], [4.157, -0.11, 1.219], [4.168, 1.453, 3.203], [6.247, 2.923, 3.122], [6.243, 4.354, 1.012], [4.166, -0.042, 5.263], [4.168, 1.433, 7.333], [6.252, 2.9, 7.303], [6.251, 4.377, 5.225], [4.169, -0.039, 9.409], [4.179, 1.427, 11.486], [6.253, 2.913, 11.469], [6.253, 4.375, 9.385], [4.167, -0.039, 13.572], [4.115, 1.398, 15.662], [6.246, 2.77, 15.538], [6.246, 4.376, 13.557], [4.161, 5.799, 1.157], [4.168, 7.322, 3.18], [6.248, 8.79, 3.144], [6.239, 10.238, 1.063], [4.166, 5.846, 5.259], [4.168, 7.323, 7.332], [6.252, 8.79, 7.31], [6.251, 10.261, 5.232], [4.17, 5.846, 9.412], [4.179, 7.322, 11.489], [6.253, 8.806, 11.463], [6.253, 10.268, 9.386], [4.164, 5.869, 13.584], [4.118, 7.256, 15.722], [6.25, 8.638, 15.56], [6.247, 10.239, 13.567], [0.174, 0.142, 17.698], [0.102, 1.451, 19.715], [1.943, 2.97, 19.612], [2.048, 4.407, 17.697], [0.181, 0.08, 21.678], [0.067, 1.456, 23.949], [2.058, 3.115, 24.11], [2.054, 4.401, 21.822], [0.179, 5.883, 17.543], [0.072, 7.446, 19.682], [2.062, 9.15, 19.803], [2.047, 10.4, 17.756], [0.02, 5.986, 21.822], [0.074, 7.436, 23.971], [2.054, 9.147, 23.947], [2.039, 10.387, 21.845], [3.968, 11.779, 17.526], [4.104, 1.467, 19.698], [6.433, 2.743, 19.778], [6.264, 4.45, 17.777], [3.964, 11.725, 21.82], [4.073, 1.465, 23.961], [6.24, 2.908, 23.957], [6.263, 4.406, 21.824], [3.968, 5.845, 17.588], [4.059, 7.443, 19.697], [6.223, 8.847, 19.743], [6.258, 10.445, 17.699], [4.134, 5.943, 21.81], [4.085, 7.436, 23.966], [6.258, 8.881, 23.971], [6.261, 10.398, 21.833], [0.151, 0.046, 26.166], [0.094, 1.459, 28.078], [1.937, 2.974, 27.98], [2.039, 4.41, 26.072], [0.148, 0.067, 30.02], [0.02, 1.481, 32.266], [2.066, 3.079, 32.526], [2.045, 4.369, 30.218], [0.153, 5.828, 26.044], [0.07, 7.431, 28.112], [2.058, 9.138, 28.121], [2.031, 10.372, 26.058], [0.004, 5.947, 30.237], [0.019, 7.484, 32.329], [2.063, 9.151, 32.275], [2.029, 10.389, 30.164], [3.971, 11.677, 26.049], [4.096, 1.48, 28.111], [6.424, 2.751, 28.127], [6.249, 4.408, 26.085], [3.968, 11.71, 30.208], [4.141, 1.497, 32.33], [6.257, 3.059, 32.491], [6.263, 4.373, 30.216], [3.967, 5.794, 26.053], [4.053, 7.43, 28.098], [6.221, 8.824, 28.138], [6.255, 10.392, 26.081], [4.142, 5.889, 30.184], [4.131, 7.478, 32.272], [6.241, 9.028, 32.497], [6.253, 10.384, 30.231]]}, "run_times": ["r²SCAN+rVV10 relaxation of a strained layer in VASP, 2 runs (4 to 32 atoms): 53 to 2,609 s each on 16 vCPUs (AMD EPYC, Intel Xeon).", "r²SCAN and HSE06 levels of a strained layer in VASP, 2 runs (4 to 32 atoms): 90 to 1,694 s each on 16 vCPUs (AMD EPYC, Intel Xeon).", "r²SCAN levels of a strained layer, without and with spin–orbit coupling, in VASP, 2 runs (4 to 32 atoms): 52 to 1,027 s each on 16 vCPUs (AMD EPYC, Intel Xeon).", "r²SCAN relaxation of the superlattice in VASP (128 atoms): 2,964 s on 60 vCPUs (Intel Xeon)."]}